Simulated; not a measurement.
{"material": "amorphous Si₀.₅Zr₀.₅O₁.₂₂N₀.₅₂ on GaN", "family": "amorphous insulators on GaN and silicon carbide", "design": {"channel": "GaN", "host": "Zr", "guest": "Si", "share": 0.5, "nitrogen": 0.3}, "what": "one periodic stack of amorphous Si₀.₅Zr₀.₅O₁.₂₂N₀.₅₂ and GaN(0001), with two interfaces", "formula": "Ga120Zr21H18N144O57Si21", "method": "Quenched from the melt with the learned potential PET-MAD, and partly relaxed in r²SCAN with the channel's inner planes held. The barriers use this stack's line-up, HSE06 edges for the channel, and dielectric-dependent PBE0 edges for the vibrating glass. The channel is two mirrored halves, whose backs are capped with hydrogen and face each other across a gap.", "check_against_measurements": {"summary": "Barriers for holes were compared with 18 photoemission values from three groups, mostly of simple oxides on GaN. A change of insulator within one group's values was 0.63 eV off, against 1.03 eV for predicting no change, but among the metal oxides alone it was hardly better than predicting no change. Barriers for electrons failed the same check (1.6 eV off, no better than no change), and oxynitrides, the interface's own dipole and the other properties are unchecked.", "properties": {"barrier for holes": {"bar": "missed, with an error in a change of 0.63 eV, where 0.5 was allowed and predicting no change gives 1.03", "least_change_taken_as_resolved": "0.65 eV"}}, "failed": {"barrier for electrons": "an error in a change of 1.63 eV, against a bar of 0.50 and 1.60 for predicting no change"}}, "known_limit": "Against 12 measured cases on GaN and SiC, ten of this method's conduction edges were within about 0.8 eV, as often high as low. MgO's was about 3 eV too low, and that of an oxide of Al and Ti 1.5 eV too high. So a change in the barrier for electrons between insulators was no better than predicting none.", "caveats": ["By our own rule, a cell is partly crystallised if its cations' strongest Bragg peak is over half a perfect crystal's. Glassy ones have 0.15 to 0.4 of it, and some lie between.", "The hybrid's gaps of these glasses can miss those of real films by about 2 eV either way. Silica's is 9.9 eV against a measured 8.9 (Afanas'ev and Stesmans, 2000), and MgO's barriers on GaN are 2.3 eV for holes and 0.1 for electrons, against a measured 1.2 and 2.8 (Supardan and colleagues, 2019)."], "against_photoemission": "This very pair wasn't compared. In the check's SiO₂ on GaN, the barrier for holes is within 0.1 eV of the median of 2 series of measurements (whose values span 1.2 eV). In the check's ZrO₂ on GaN, the insulator's conduction edge over the channel's valence edge is 0.32 eV below one group's measured value, and the barrier for holes is 0.75 eV above one group's measured value. Nitrogen moves the valence edge, and this design may miss by another amount.", "quench_ps": 13.8, "partly_crystallised": false, "strongest_bragg_peak_of_the_cations": 0.193, "barriers_ev": {"electrons": 0.73, "holes": 0.987}, "r2scan_gap_at_one_k_point_ev": 1.897, "largest_force_left_ev_angstrom": 0.095, "structure_from_learned_potential": {"lattice_angstrom": [[9.567, 5.524, 0.0], [-9.567, 5.524, 0.0], [0.0, 0.0, 45.866]], "sites_fractional": [["Ga", 0.9969, 0.4985, 0.6103], ["Ga", 0.164, 0.8377, 0.6103], ["Ga", 0.9958, 0.001, 0.6118], ["Ga", 0.1663, 0.332, 0.6109], ["Ga", 0.3252, 0.6636, 0.6136], ["Ga", 0.3294, 0.1638, 0.6121], ["Ga", 0.496, 0.499, 0.6154], ["Ga", 0.6664, 0.8338, 0.6097], ["Ga", 0.4984, 0.0006, 0.6124], ["Ga", 0.6658, 0.3375, 0.6143], ["Ga", 0.8323, 0.6687, 0.6138], ["Ga", 0.8321, 0.1678, 0.6089], ["N", 0.164, 0.6683, 0.5983], ["N", 0.3351, 0.0013, 0.597], ["N", 0.1641, 0.1648, 0.5971], ["N", 0.334, 0.5022, 0.5993], ["N", 0.4934, 0.829, 0.5986], ["N", 0.4974, 0.3349, 0.5997], ["N", 0.6608, 0.6605, 0.5986], ["N", 0.8326, 0.0013, 0.5957], ["N", 0.664, 0.171, 0.5984], ["N", 0.8309, 0.5011, 0.5986], ["N", 0.9948, 0.8336, 0.597], ["N", 0.0019, 0.3363, 0.5966], ["Ga", 0.167, 0.6672, 0.5553], ["Ga", 0.3341, 0.0006, 0.555], ["Ga", 0.1661, 0.1657, 0.5551], ["Ga", 0.3346, 0.5008, 0.5559], ["Ga", 0.4987, 0.8326, 0.5557], ["Ga", 0.4998, 0.3339, 0.5563], ["Ga", 0.6657, 0.6647, 0.5559], ["Ga", 0.8341, 0.0001, 0.5542], ["Ga", 0.6657, 0.1676, 0.5555], ["Ga", 0.8324, 0.5002, 0.5557], ["Ga", 0.9987, 0.8332, 0.5551], ["Ga", 0.0007, 0.3339, 0.5545], ["N", 0.0, 0.5, 0.5412], ["N", 0.1667, 0.8333, 0.5412], ["N", 0.0, 0.0, 0.5412], ["N", 0.1667, 0.3333, 0.5412], ["N", 0.3333, 0.6667, 0.5412], ["N", 0.3333, 0.1667, 0.5412], ["N", 0.5, 0.5, 0.5412], ["N", 0.6667, 0.8333, 0.5412], ["N", 0.5, 0.0, 0.5412], ["N", 0.6667, 0.3333, 0.5412], ["N", 0.8333, 0.6667, 0.5412], ["N", 0.8333, 0.1667, 0.5412], ["Ga", 0.0, 0.5, 0.4985], ["Ga", 0.1667, 0.8333, 0.4985], ["Ga", 0.0, 0.0, 0.4985], ["Ga", 0.1667, 0.3333, 0.4985], ["Ga", 0.3333, 0.6667, 0.4985], ["Ga", 0.3333, 0.1667, 0.4985], ["Ga", 0.5, 0.5, 0.4985], ["Ga", 0.6667, 0.8333, 0.4985], ["Ga", 0.5, 0.0, 0.4985], ["Ga", 0.6667, 0.3333, 0.4985], ["Ga", 0.8333, 0.6667, 0.4985], ["Ga", 0.8333, 0.1667, 0.4985], ["N", 0.1667, 0.6667, 0.4845], ["N", 0.3333, 1.0, 0.4845], ["N", 0.1667, 0.1667, 0.4845], ["N", 0.3333, 0.5, 0.4845], ["N", 0.5, 0.8333, 0.4845], ["N", 0.5, 0.3333, 0.4845], ["N", 0.6667, 0.6667, 0.4845], ["N", 0.8333, 1.0, 0.4845], ["N", 0.6667, 0.1667, 0.4845], ["N", 0.8333, 0.5, 0.4845], ["N", 0.0, 0.8333, 0.4845], ["N", 1.0, 0.3333, 0.4845], ["Ga", 0.1667, 0.6667, 0.4419], ["Ga", 0.3333, 1.0, 0.4419], ["Ga", 0.1667, 0.1667, 0.4419], ["Ga", 0.3333, 0.5, 0.4419], ["Ga", 0.5, 0.8333, 0.4419], ["Ga", 0.5, 0.3333, 0.4419], ["Ga", 0.6667, 0.6667, 0.4419], ["Ga", 0.8333, 1.0, 0.4419], ["Ga", 0.6667, 0.1667, 0.4419], ["Ga", 0.8333, 0.5, 0.4419], ["Ga", 0.0, 0.8333, 0.4419], ["Ga", 1.0, 0.3333, 0.4419], ["N", 0.0, 0.5, 0.4279], ["N", 0.1667, 0.8333, 0.4279], ["N", 0.0, 0.0, 0.4279], ["N", 0.1667, 0.3333, 0.4279], ["N", 0.3333, 0.6667, 0.4279], ["N", 0.3333, 0.1667, 0.4279], ["N", 0.5, 0.5, 0.4279], ["N", 0.6667, 0.8333, 0.4279], ["N", 0.5, 0.0, 0.4279], ["N", 0.6667, 0.3333, 0.4279], ["N", 0.8333, 0.6667, 0.4279], ["N", 0.8333, 0.1667, 0.4279], ["Ga", 0.0, 0.5, 0.3852], ["Ga", 0.1667, 0.8333, 0.3852], ["Ga", 0.0, 0.0, 0.3852], ["Ga", 0.1667, 0.3333, 0.3852], ["Ga", 0.3333, 0.6667, 0.3852], ["Ga", 0.3333, 0.1667, 0.3852], ["Ga", 0.5, 0.5, 0.3852], ["Ga", 0.6667, 0.8333, 0.3852], ["Ga", 0.5, 0.0, 0.3852], ["Ga", 0.6667, 0.3333, 0.3852], ["Ga", 0.8333, 0.6667, 0.3852], ["Ga", 0.8333, 0.1667, 0.3852], ["N", 0.1667, 0.6667, 0.3713], ["N", 0.3333, 1.0, 0.3713], ["N", 0.1667, 0.1667, 0.3713], ["N", 0.3333, 0.5, 0.3713], ["N", 0.5, 0.8333, 0.3713], ["N", 0.5, 0.3333, 0.3713], ["N", 0.6667, 0.6667, 0.3713], ["N", 0.8333, 1.0, 0.3713], ["N", 0.6667, 0.1667, 0.3713], ["N", 0.8333, 0.5, 0.3713], ["N", 0.0, 0.8333, 0.3713], ["N", 1.0, 0.3333, 0.3713], ["H", 0.3333, 1.0, 0.349], ["H", 0.1667, 0.1667, 0.349], ["H", 0.3333, 0.5, 0.349], ["H", 0.5, 0.8333, 0.349], ["H", 0.6667, 0.6667, 0.349], ["H", 0.6667, 0.1667, 0.349], ["H", 0.8333, 0.5, 0.349], ["H", 0.0, 0.8333, 0.349], ["H", 1.0, 0.3333, 0.349], ["Ga", 0.9993, 0.5021, 0.9986], ["Ga", 0.1736, 0.8405, 0.9987], ["Ga", 0.0058, 0.0005, 0.0016], ["Ga", 0.1652, 0.3358, 0.9986], ["Ga", 0.3353, 0.6683, 0.0004], ["Ga", 0.338, 0.1735, 0.0018], ["Ga", 0.5034, 0.5009, 0.0001], ["Ga", 0.667, 0.8296, 0.0018], ["Ga", 0.5004, 0.0013, 0.005], ["Ga", 0.6665, 0.3312, 0.0005], ["Ga", 0.8344, 0.6609, 0.9946], ["Ga", 0.8326, 0.1599, 0.9985], ["N", 0.1697, 0.6717, 0.0132], ["N", 0.3322, 0.0037, 0.0157], ["N", 0.1681, 0.172, 0.0146], ["N", 0.3352, 0.5011, 0.013], ["N", 0.5013, 0.8303, 0.0153], ["N", 0.5031, 0.3369, 0.0156], ["N", 0.6723, 0.6649, 0.013], ["N", 0.8359, 0.9955, 0.0146], ["N", 0.6715, 0.167, 0.0143], ["N", 0.8337, 0.5, 0.013], ["N", 0.0003, 0.8286, 0.0118], ["N", 0.9961, 0.3328, 0.0133], ["Ga", 0.1669, 0.6675, 0.0561], ["Ga", 0.3318, 0.0001, 0.0575], ["Ga", 0.167, 0.1681, 0.0568], ["Ga", 0.3335, 0.4996, 0.0561], ["Ga", 0.4999, 0.8317, 0.0575], ["Ga", 0.5005, 0.3339, 0.0572], ["Ga", 0.6683, 0.6659, 0.056], ["Ga", 0.8339, 0.9999, 0.0569], ["Ga", 0.6688, 0.168, 0.0568], ["Ga", 0.8339, 0.5008, 0.0557], ["Ga", 0.9994, 0.8314, 0.0555], ["Ga", 0.9993, 0.3333, 0.0558], ["N", 0.0, 0.5, 0.0706], ["N", 0.1667, 0.8333, 0.0706], ["N", 0.0, 0.0, 0.0706], ["N", 0.1667, 0.3333, 0.0706], ["N", 0.3333, 0.6667, 0.0706], ["N", 0.3333, 0.1667, 0.0706], ["N", 0.5, 0.5, 0.0706], ["N", 0.6667, 0.8333, 0.0706], ["N", 0.5, 0.0, 0.0706], ["N", 0.6667, 0.3333, 0.0706], ["N", 0.8333, 0.6667, 0.0706], ["N", 0.8333, 0.1667, 0.0706], ["Ga", 0.0, 0.5, 0.1133], ["Ga", 0.1667, 0.8333, 0.1133], ["Ga", 0.0, 0.0, 0.1133], ["Ga", 0.1667, 0.3333, 0.1133], ["Ga", 0.3333, 0.6667, 0.1133], ["Ga", 0.3333, 0.1667, 0.1133], ["Ga", 0.5, 0.5, 0.1133], ["Ga", 0.6667, 0.8333, 0.1133], ["Ga", 0.5, 0.0, 0.1133], ["Ga", 0.6667, 0.3333, 0.1133], ["Ga", 0.8333, 0.6667, 0.1133], ["Ga", 0.8333, 0.1667, 0.1133], ["N", 0.1667, 0.6667, 0.1272], ["N", 0.3333, 1.0, 0.1272], ["N", 0.1667, 0.1667, 0.1272], ["N", 0.3333, 0.5, 0.1272], ["N", 0.5, 0.8333, 0.1272], ["N", 0.5, 0.3333, 0.1272], ["N", 0.6667, 0.6667, 0.1272], ["N", 0.8333, 1.0, 0.1272], ["N", 0.6667, 0.1667, 0.1272], ["N", 0.8333, 0.5, 0.1272], ["N", 0.0, 0.8333, 0.1272], ["N", 1.0, 0.3333, 0.1272], ["Ga", 0.1667, 0.6667, 0.1699], ["Ga", 0.3333, 1.0, 0.1699], ["Ga", 0.1667, 0.1667, 0.1699], ["Ga", 0.3333, 0.5, 0.1699], ["Ga", 0.5, 0.8333, 0.1699], ["Ga", 0.5, 0.3333, 0.1699], ["Ga", 0.6667, 0.6667, 0.1699], ["Ga", 0.8333, 1.0, 0.1699], ["Ga", 0.6667, 0.1667, 0.1699], ["Ga", 0.8333, 0.5, 0.1699], ["Ga", 0.0, 0.8333, 0.1699], ["Ga", 1.0, 0.3333, 0.1699], ["N", 0.0, 0.5, 0.1838], ["N", 0.1667, 0.8333, 0.1838], ["N", 0.0, 0.0, 0.1838], ["N", 0.1667, 0.3333, 0.1838], ["N", 0.3333, 0.6667, 0.1838], ["N", 0.3333, 0.1667, 0.1838], ["N", 0.5, 0.5, 0.1838], ["N", 0.6667, 0.8333, 0.1838], ["N", 0.5, 0.0, 0.1838], ["N", 0.6667, 0.3333, 0.1838], ["N", 0.8333, 0.6667, 0.1838], ["N", 0.8333, 0.1667, 0.1838], ["Ga", 0.0, 0.5, 0.2265], ["Ga", 0.1667, 0.8333, 0.2265], ["Ga", 0.0, 0.0, 0.2265], ["Ga", 0.1667, 0.3333, 0.2265], ["Ga", 0.3333, 0.6667, 0.2265], ["Ga", 0.3333, 0.1667, 0.2265], ["Ga", 0.5, 0.5, 0.2265], ["Ga", 0.6667, 0.8333, 0.2265], ["Ga", 0.5, 0.0, 0.2265], ["Ga", 0.6667, 0.3333, 0.2265], ["Ga", 0.8333, 0.6667, 0.2265], ["Ga", 0.8333, 0.1667, 0.2265], ["N", 0.1667, 0.6667, 0.2405], ["N", 0.3333, 1.0, 0.2405], ["N", 0.1667, 0.1667, 0.2405], ["N", 0.3333, 0.5, 0.2405], ["N", 0.5, 0.8333, 0.2405], ["N", 0.5, 0.3333, 0.2405], ["N", 0.6667, 0.6667, 0.2405], ["N", 0.8333, 1.0, 0.2405], ["N", 0.6667, 0.1667, 0.2405], ["N", 0.8333, 0.5, 0.2405], ["N", 0.0, 0.8333, 0.2405], ["N", 1.0, 0.3333, 0.2405], ["H", 0.3333, 1.0, 0.2627], ["H", 0.1667, 0.1667, 0.2627], ["H", 0.3333, 0.5, 0.2627], ["H", 0.5, 0.8333, 0.2627], ["H", 0.6667, 0.6667, 0.2627], ["H", 0.6667, 0.1667, 0.2627], ["H", 0.8333, 0.5, 0.2627], ["H", 0.0, 0.8333, 0.2627], ["H", 1.0, 0.3333, 0.2627], ["O", 0.0596, 0.9687, 0.8065], ["N", 0.8347, 0.6449, 0.9519], ["N", 0.5443, 0.5837, 0.7283], ["N", 0.0821, 0.677, 0.6923], ["Zr", 0.669, 0.3937, 0.8871], ["O", 0.1881, 0.0598, 0.9125], ["Zr", 0.8564, 0.5392, 0.6804], ["Si", 0.1283, 0.5732, 0.6738], ["O", 0.1683, 0.1036, 0.7569], ["O", 0.8953, 0.0189, 0.7733], ["O", 0.9538, 0.2192, 0.9024], ["O", 0.8496, 0.1706, 0.648], ["O", 0.9668, 0.562, 0.8593], ["O", 0.8141, 0.9049, 0.9208], ["Zr", 0.698, 0.8278, 0.785], ["O", 0.3127, 0.8746, 0.8349], ["Si", 0.1722, 0.1239, 0.7199], ["Zr", 0.6454, 0.1637, 0.7929], ["N", 0.7022, 0.8516, 0.6494], ["O", 0.545, 0.2557, 0.7139], ["O", 0.5202, 0.4879, 0.9593], ["O", 0.2, 0.5684, 0.8128], ["O", 0.0356, 0.704, 0.9088], ["Si", 0.6666, 0.9212, 0.8386], ["Zr", 0.382, 0.8557, 0.9352], ["O", 0.5211, 0.357, 0.9138], ["O", 0.6435, 0.8072, 0.9607], ["Zr", 0.648, 0.6485, 0.8546], ["Si", 0.1194, 0.7025, 0.7673], ["Zr", 0.8349, 0.1119, 0.7391], ["O", 0.1654, 0.3201, 0.6508], ["N", 0.9994, 0.9936, 0.656], ["N", 0.1256, 0.4444, 0.6967], ["Zr", 0.3548, 0.516, 0.6908], ["O", 0.5187, 0.9915, 0.652], ["O", 0.6315, 0.3202, 0.9614], ["Zr", 0.4707, 0.2937, 0.677], ["N", 0.1409, 0.3535, 0.9576], ["O", 0.2743, 0.6192, 0.6551], ["Si", 0.4355, 0.5289, 0.7578], ["Zr", 0.2685, 0.9655, 0.8041], ["O", 0.0643, 0.0265, 0.9613], ["N", 0.3885, 0.9601, 0.8948], ["O", 0.4485, 0.148, 0.7959], ["N", 0.8308, 0.1012, 0.9592], ["O", 0.7032, 0.6474, 0.8038], ["N", 0.5923, 0.9534, 0.9199], ["O", 0.0881, 0.7987, 0.7448], ["Si", 0.501, 0.3333, 0.9493], ["O", 0.4767, 0.6793, 0.7788], ["O", 0.4715, 0.9675, 0.9668], ["N", 0.2973, 0.52, 0.7395], ["O", 0.0245, 0.1205, 0.7138], ["Zr", 0.4294, 0.7736, 0.7379], ["N", 0.027, 0.5378, 0.9575], ["Si", 0.2103, 0.0415, 0.9471], ["O", 0.7905, 0.763, 0.754], ["Zr", 0.4177, 0.3152, 0.8195], ["Zr", 0.366, 0.7416, 0.813], ["N", 0.0383, 0.8521, 0.8597], ["O", 0.4659, 0.4729, 0.6596], ["O", 0.8492, 0.4466, 0.9118], ["Zr", 0.9895, 0.4829, 0.8205], ["O", 0.2086, 0.8955, 0.9565], ["O", 0.2865, 0.3527, 0.8412], ["O", 0.31, 0.1179, 0.8406], ["Si", 0.1196, 0.4481, 0.7344], ["O", 0.6635, 0.3703, 0.6553], ["O", 0.5661, 0.6458, 0.8926], ["N", 0.1706, 0.9832, 0.7019], ["O", 0.6448, 0.0038, 0.8641], ["N", 0.3473, 0.1903, 0.9601], ["N", 0.2931, 0.8142, 0.7784], ["N", 0.6935, 0.1731, 0.7513], ["O", 0.1088, 0.2242, 0.8016], ["N", 0.0325, 0.3485, 0.8468], ["O", 0.7967, 0.6036, 0.7179], ["O", 0.8187, 0.383, 0.7105], ["Si", 0.0572, 0.0848, 0.7824], ["O", 0.4251, 0.4166, 0.7821], ["Si", 0.8348, 0.8348, 0.6643], ["Zr", 0.619, 0.9305, 0.676], ["O", 0.1665, 0.5203, 0.9103], ["Si", 0.9579, 0.693, 0.8772], ["Si", 0.1669, 0.8283, 0.712], ["O", 0.3082, 0.6543, 0.9577], ["Zr", 0.9997, 0.2053, 0.6739], ["N", 0.6398, 0.9743, 0.8056], ["Si", 0.6874, 0.3057, 0.7323], ["Si", 0.7171, 0.6921, 0.7219], ["Zr", 0.8054, 0.5991, 0.7728], ["Si", 0.5683, 0.0338, 0.8913], ["O", 0.9905, 0.4947, 0.6517], ["N", 0.8373, 0.6877, 0.6552], ["N", 0.3132, 0.1459, 0.6532], ["Zr", 0.6982, 0.6904, 0.9271], ["O", 0.0547, 0.1077, 0.8528], ["O", 0.7797, 0.8219, 0.6992], ["O", 0.5351, 0.7521, 0.839], ["N", 0.7857, 0.633, 0.884], ["O", 0.5769, 0.4278, 0.8477], ["O", 0.3256, 0.8571, 0.7195], ["Zr", 0.9953, 0.3973, 0.8877], ["Si", 0.1605, 0.5097, 0.946], ["Si", 0.1631, 0.9977, 0.664], ["O", 0.6937, 0.4015, 0.7616], ["O", 0.6386, 0.8958, 0.7464], ["Si", 0.7187, 0.9544, 0.9402], ["O", 0.7818, 0.0867, 0.6985], ["N", 0.8, 0.8804, 0.8378], ["Zr", 0.0125, 0.1627, 0.9376], ["N", 0.9906, 0.6442, 0.793], ["O", 0.1643, 0.8667, 0.6492], ["O", 0.6392, 0.2033, 0.8859], ["O", 0.2972, 0.276, 0.7071], ["O", 0.4646, 0.7377, 0.6962], ["Si", 0.9343, 0.5864, 0.9352], ["Zr", 0.2453, 0.9965, 0.8764], ["Si", 0.9771, 0.9462, 0.841], ["O", 0.0948, 0.567, 0.7495], ["O", 0.7937, 0.329, 0.8131], ["O", 0.0066, 0.302, 0.7489], ["Si", 0.116, 0.2637, 0.837]]}, "structure_after_r2scan": {"lattice_angstrom": [[9.567, 5.524, 0.0], [-9.567, 5.524, 0.0], [0.0, 0.0, 45.866]], "sites_fractional": [["Ga", 0.9966, 0.4974, 0.6102], ["Ga", 0.1636, 0.8363, 0.6101], ["Ga", 0.9958, 0.9994, 0.6118], ["Ga", 0.1655, 0.3303, 0.6106], ["Ga", 0.3247, 0.662, 0.6135], ["Ga", 0.3289, 0.1621, 0.6121], ["Ga", 0.4958, 0.4977, 0.6153], ["Ga", 0.6661, 0.8322, 0.6098], ["Ga", 0.4983, 0.9985, 0.6123], ["Ga", 0.665, 0.3356, 0.6143], ["Ga", 0.8319, 0.667, 0.6136], ["Ga", 0.8319, 0.1662, 0.6092], ["N", 0.1637, 0.6669, 0.5983], ["N", 0.335, 0.9998, 0.597], ["N", 0.1636, 0.1632, 0.5971], ["N", 0.3334, 0.5006, 0.5992], ["N", 0.4935, 0.8274, 0.5986], ["N", 0.4969, 0.3334, 0.5997], ["N", 0.6609, 0.6594, 0.5985], ["N", 0.8328, 0.0002, 0.5959], ["N", 0.664, 0.1694, 0.5985], ["N", 0.8305, 0.4995, 0.5986], ["N", 0.9946, 0.8325, 0.5969], ["N", 0.0011, 0.335, 0.5967], ["Ga", 0.1669, 0.6671, 0.5553], ["Ga", 0.3341, 0.0005, 0.555], ["Ga", 0.166, 0.1654, 0.555], ["Ga", 0.3346, 0.5007, 0.5559], ["Ga", 0.4986, 0.8324, 0.5556], ["Ga", 0.4997, 0.3338, 0.5563], ["Ga", 0.6657, 0.6646, 0.5558], ["Ga", 0.8342, 0.0, 0.5543], ["Ga", 0.6658, 0.1675, 0.5556], ["Ga", 0.8323, 0.5001, 0.5557], ["Ga", 0.9985, 0.8332, 0.5551], ["Ga", 0.0005, 0.3336, 0.5546], ["N", 0.0, 0.5, 0.5412], ["N", 0.1667, 0.8333, 0.5412], ["N", 0.0, 0.0, 0.5412], ["N", 0.1667, 0.3333, 0.5412], ["N", 0.3333, 0.6667, 0.5412], ["N", 0.3333, 0.1667, 0.5412], ["N", 0.5, 0.5, 0.5412], ["N", 0.6667, 0.8333, 0.5412], ["N", 0.5, 0.0, 0.5412], ["N", 0.6667, 0.3333, 0.5412], ["N", 0.8333, 0.6667, 0.5412], ["N", 0.8333, 0.1667, 0.5412], ["Ga", 0.0, 0.5, 0.4985], ["Ga", 0.1667, 0.8333, 0.4985], ["Ga", 0.0, 0.0, 0.4985], ["Ga", 0.1667, 0.3333, 0.4985], ["Ga", 0.3333, 0.6667, 0.4985], ["Ga", 0.3333, 0.1667, 0.4985], ["Ga", 0.5, 0.5, 0.4985], ["Ga", 0.6667, 0.8333, 0.4985], ["Ga", 0.5, 0.0, 0.4985], ["Ga", 0.6667, 0.3333, 0.4985], ["Ga", 0.8333, 0.6667, 0.4985], ["Ga", 0.8333, 0.1667, 0.4985], ["N", 0.1667, 0.6667, 0.4845], ["N", 0.3333, 1.0, 0.4845], ["N", 0.1667, 0.1667, 0.4845], ["N", 0.3333, 0.5, 0.4845], ["N", 0.5, 0.8333, 0.4845], ["N", 0.5, 0.3333, 0.4845], ["N", 0.6667, 0.6667, 0.4845], ["N", 0.8333, 1.0, 0.4845], ["N", 0.6667, 0.1667, 0.4845], ["N", 0.8333, 0.5, 0.4845], ["N", 0.0, 0.8333, 0.4845], ["N", 1.0, 0.3333, 0.4845], ["Ga", 0.1667, 0.6667, 0.4419], ["Ga", 0.3333, 1.0, 0.4419], ["Ga", 0.1667, 0.1667, 0.4419], ["Ga", 0.3333, 0.5, 0.4419], ["Ga", 0.5, 0.8333, 0.4419], ["Ga", 0.5, 0.3333, 0.4419], ["Ga", 0.6667, 0.6667, 0.4419], ["Ga", 0.8333, 1.0, 0.4419], ["Ga", 0.6667, 0.1667, 0.4419], ["Ga", 0.8333, 0.5, 0.4419], ["Ga", 0.0, 0.8333, 0.4419], ["Ga", 1.0, 0.3333, 0.4419], ["N", 0.0, 0.5, 0.4279], ["N", 0.1667, 0.8333, 0.4279], ["N", 0.0, 0.0, 0.4279], ["N", 0.1667, 0.3333, 0.4279], ["N", 0.3333, 0.6667, 0.4279], ["N", 0.3333, 0.1667, 0.4279], ["N", 0.5, 0.5, 0.4279], ["N", 0.6667, 0.8333, 0.4279], ["N", 0.5, 0.0, 0.4279], ["N", 0.6667, 0.3333, 0.4279], ["N", 0.8333, 0.6667, 0.4279], ["N", 0.8333, 0.1667, 0.4279], ["Ga", 0.0, 0.5, 0.3852], ["Ga", 0.1667, 0.8333, 0.3852], ["Ga", 0.0, 0.0, 0.3852], ["Ga", 0.1667, 0.3333, 0.3852], ["Ga", 0.3333, 0.6667, 0.3852], ["Ga", 0.3333, 0.1667, 0.3852], ["Ga", 0.5, 0.5, 0.3852], ["Ga", 0.6667, 0.8333, 0.3852], ["Ga", 0.5, 0.0, 0.3852], ["Ga", 0.6667, 0.3333, 0.3852], ["Ga", 0.8333, 0.6667, 0.3852], ["Ga", 0.8333, 0.1667, 0.3852], ["N", 0.1667, 0.6667, 0.3713], ["N", 0.3333, 1.0, 0.3713], ["N", 0.1667, 0.1667, 0.3713], ["N", 0.3333, 0.5, 0.3713], ["N", 0.5, 0.8333, 0.3713], ["N", 0.5, 0.3333, 0.3713], ["N", 0.6667, 0.6667, 0.3713], ["N", 0.8333, 1.0, 0.3713], ["N", 0.6667, 0.1667, 0.3713], ["N", 0.8333, 0.5, 0.3713], ["N", 0.0, 0.8333, 0.3713], ["N", 1.0, 0.3333, 0.3713], ["H", 0.3333, 1.0, 0.349], ["H", 0.1667, 0.1667, 0.349], ["H", 0.3333, 0.5, 0.349], ["H", 0.5, 0.8333, 0.349], ["H", 0.6667, 0.6667, 0.349], ["H", 0.6667, 0.1667, 0.349], ["H", 0.8333, 0.5, 0.349], ["H", 0.0, 0.8333, 0.349], ["H", 1.0, 0.3333, 0.349], ["Ga", 1.0, 0.5033, 0.9984], ["Ga", 0.1744, 0.8412, 0.9986], ["Ga", 0.0063, 0.0011, 0.0017], ["Ga", 0.1662, 0.3376, 0.9986], ["Ga", 0.3356, 0.669, 0.0003], ["Ga", 0.3384, 0.1746, 0.0017], ["Ga", 0.5043, 0.502, 0.9999], ["Ga", 0.6674, 0.8309, 0.0016], ["Ga", 0.501, 0.0028, 0.0047], ["Ga", 0.667, 0.3321, 0.0004], ["Ga", 0.8353, 0.6621, 0.9944], ["Ga", 0.8335, 0.1607, 0.9981], ["N", 0.1705, 0.6724, 0.0132], ["N", 0.3329, 0.0047, 0.0155], ["N", 0.1686, 0.1731, 0.0145], ["N", 0.3364, 0.5025, 0.013], ["N", 0.5013, 0.8313, 0.015], ["N", 0.5037, 0.3379, 0.0155], ["N", 0.673, 0.6663, 0.0128], ["N", 0.8364, 0.9962, 0.0145], ["N", 0.6726, 0.1683, 0.0142], ["N", 0.8345, 0.501, 0.0129], ["N", 0.0015, 0.8297, 0.0119], ["N", 0.9969, 0.3338, 0.0131], ["Ga", 0.1669, 0.6677, 0.0561], ["Ga", 0.332, 0.0002, 0.0574], ["Ga", 0.1671, 0.1684, 0.0568], ["Ga", 0.3336, 0.4998, 0.0562], ["Ga", 0.4999, 0.832, 0.0573], ["Ga", 0.5005, 0.334, 0.0572], ["Ga", 0.6685, 0.6661, 0.0559], ["Ga", 0.8338, 1.0, 0.0568], ["Ga", 0.6691, 0.1682, 0.0568], ["Ga", 0.8339, 0.5009, 0.0557], ["Ga", 0.9995, 0.8315, 0.0556], ["Ga", 0.9991, 0.3333, 0.0557], ["N", 0.0, 0.5, 0.0706], ["N", 0.1667, 0.8333, 0.0706], ["N", 0.0, 0.0, 0.0706], ["N", 0.1667, 0.3333, 0.0706], ["N", 0.3333, 0.6667, 0.0706], ["N", 0.3333, 0.1667, 0.0706], ["N", 0.5, 0.5, 0.0706], ["N", 0.6667, 0.8333, 0.0706], ["N", 0.5, 0.0, 0.0706], ["N", 0.6667, 0.3333, 0.0706], ["N", 0.8333, 0.6667, 0.0706], ["N", 0.8333, 0.1667, 0.0706], ["Ga", 0.0, 0.5, 0.1133], ["Ga", 0.1667, 0.8333, 0.1133], ["Ga", 0.0, 0.0, 0.1133], ["Ga", 0.1667, 0.3333, 0.1133], ["Ga", 0.3333, 0.6667, 0.1133], ["Ga", 0.3333, 0.1667, 0.1133], ["Ga", 0.5, 0.5, 0.1133], ["Ga", 0.6667, 0.8333, 0.1133], ["Ga", 0.5, 0.0, 0.1133], ["Ga", 0.6667, 0.3333, 0.1133], ["Ga", 0.8333, 0.6667, 0.1133], ["Ga", 0.8333, 0.1667, 0.1133], ["N", 0.1667, 0.6667, 0.1272], ["N", 0.3333, 1.0, 0.1272], ["N", 0.1667, 0.1667, 0.1272], ["N", 0.3333, 0.5, 0.1272], ["N", 0.5, 0.8333, 0.1272], ["N", 0.5, 0.3333, 0.1272], ["N", 0.6667, 0.6667, 0.1272], ["N", 0.8333, 1.0, 0.1272], ["N", 0.6667, 0.1667, 0.1272], ["N", 0.8333, 0.5, 0.1272], ["N", 0.0, 0.8333, 0.1272], ["N", 1.0, 0.3333, 0.1272], ["Ga", 0.1667, 0.6667, 0.1699], ["Ga", 0.3333, 1.0, 0.1699], ["Ga", 0.1667, 0.1667, 0.1699], ["Ga", 0.3333, 0.5, 0.1699], ["Ga", 0.5, 0.8333, 0.1699], ["Ga", 0.5, 0.3333, 0.1699], ["Ga", 0.6667, 0.6667, 0.1699], ["Ga", 0.8333, 1.0, 0.1699], ["Ga", 0.6667, 0.1667, 0.1699], ["Ga", 0.8333, 0.5, 0.1699], ["Ga", 0.0, 0.8333, 0.1699], ["Ga", 1.0, 0.3333, 0.1699], ["N", 0.0, 0.5, 0.1838], ["N", 0.1667, 0.8333, 0.1838], ["N", 0.0, 0.0, 0.1838], ["N", 0.1667, 0.3333, 0.1838], ["N", 0.3333, 0.6667, 0.1838], ["N", 0.3333, 0.1667, 0.1838], ["N", 0.5, 0.5, 0.1838], ["N", 0.6667, 0.8333, 0.1838], ["N", 0.5, 0.0, 0.1838], ["N", 0.6667, 0.3333, 0.1838], ["N", 0.8333, 0.6667, 0.1838], ["N", 0.8333, 0.1667, 0.1838], ["Ga", 0.0, 0.5, 0.2265], ["Ga", 0.1667, 0.8333, 0.2265], ["Ga", 0.0, 0.0, 0.2265], ["Ga", 0.1667, 0.3333, 0.2265], ["Ga", 0.3333, 0.6667, 0.2265], ["Ga", 0.3333, 0.1667, 0.2265], ["Ga", 0.5, 0.5, 0.2265], ["Ga", 0.6667, 0.8333, 0.2265], ["Ga", 0.5, 0.0, 0.2265], ["Ga", 0.6667, 0.3333, 0.2265], ["Ga", 0.8333, 0.6667, 0.2265], ["Ga", 0.8333, 0.1667, 0.2265], ["N", 0.1667, 0.6667, 0.2405], ["N", 0.3333, 1.0, 0.2405], ["N", 0.1667, 0.1667, 0.2405], ["N", 0.3333, 0.5, 0.2405], ["N", 0.5, 0.8333, 0.2405], ["N", 0.5, 0.3333, 0.2405], ["N", 0.6667, 0.6667, 0.2405], ["N", 0.8333, 1.0, 0.2405], ["N", 0.6667, 0.1667, 0.2405], ["N", 0.8333, 0.5, 0.2405], ["N", 0.0, 0.8333, 0.2405], ["N", 1.0, 0.3333, 0.2405], ["H", 0.3333, 1.0, 0.2627], ["H", 0.1667, 0.1667, 0.2627], ["H", 0.3333, 0.5, 0.2627], ["H", 0.5, 0.8333, 0.2627], ["H", 0.6667, 0.6667, 0.2627], ["H", 0.6667, 0.1667, 0.2627], ["H", 0.8333, 0.5, 0.2627], ["H", 0.0, 0.8333, 0.2627], ["H", 1.0, 0.3333, 0.2627], ["O", 0.0589, 0.9666, 0.8067], ["N", 0.8365, 0.6458, 0.9518], ["N", 0.5464, 0.5808, 0.7285], ["N", 0.0805, 0.6749, 0.6921], ["Zr", 0.6697, 0.3942, 0.8871], ["O", 0.1877, 0.0579, 0.9125], ["Zr", 0.8554, 0.5352, 0.6805], ["Si", 0.1282, 0.5716, 0.6739], ["O", 0.1681, 0.101, 0.7573], ["O", 0.8951, 0.0172, 0.7734], ["O", 0.9617, 0.2183, 0.9023], ["O", 0.8489, 0.166, 0.6484], ["O", 0.9638, 0.5597, 0.8593], ["O", 0.8167, 0.904, 0.9207], ["Zr", 0.6962, 0.8226, 0.7845], ["O", 0.3081, 0.8685, 0.8359], ["Si", 0.1729, 0.1209, 0.7204], ["Zr", 0.6429, 0.1572, 0.7931], ["N", 0.7001, 0.8477, 0.6496], ["O", 0.5431, 0.2504, 0.7137], ["O", 0.5206, 0.4888, 0.9591], ["O", 0.1984, 0.5658, 0.812], ["O", 0.0373, 0.7046, 0.9085], ["Si", 0.6662, 0.9184, 0.8383], ["Zr", 0.3901, 0.8606, 0.9353], ["O", 0.5207, 0.3559, 0.9136], ["O", 0.6456, 0.8101, 0.9605], ["Zr", 0.647, 0.6475, 0.855], ["Si", 0.1206, 0.701, 0.7676], ["Zr", 0.8356, 0.1108, 0.7392], ["O", 0.1626, 0.3156, 0.6503], ["N", 0.9985, 0.991, 0.6559], ["N", 0.1277, 0.4444, 0.6966], ["Zr", 0.3567, 0.5173, 0.6908], ["O", 0.5185, 0.9872, 0.6517], ["O", 0.6331, 0.3231, 0.9613], ["Zr", 0.4687, 0.2906, 0.6771], ["N", 0.1456, 0.3569, 0.9575], ["O", 0.2736, 0.6166, 0.6549], ["Si", 0.4362, 0.5244, 0.7578], ["Zr", 0.2663, 0.9614, 0.805], ["O", 0.066, 0.026, 0.9616], ["N", 0.3937, 0.9639, 0.8952], ["O", 0.4474, 0.1437, 0.7967], ["N", 0.8365, 0.1033, 0.9589], ["O", 0.7022, 0.6442, 0.8026], ["N", 0.5971, 0.9543, 0.9191], ["O", 0.0863, 0.7951, 0.745], ["Si", 0.5018, 0.3342, 0.9491], ["O", 0.4749, 0.6742, 0.7788], ["O", 0.481, 0.978, 0.9662], ["N", 0.2989, 0.5155, 0.7391], ["O", 0.0262, 0.1187, 0.7142], ["Zr", 0.4269, 0.7696, 0.7385], ["N", 0.0292, 0.5393, 0.9573], ["Si", 0.2117, 0.0412, 0.947], ["O", 0.7933, 0.7635, 0.7535], ["Zr", 0.4191, 0.3127, 0.8197], ["Zr", 0.3641, 0.7382, 0.8136], ["N", 0.0376, 0.8493, 0.8593], ["O", 0.4649, 0.4698, 0.6596], ["O", 0.8504, 0.4486, 0.9119], ["Zr", 0.9874, 0.4797, 0.8207], ["O", 0.2118, 0.8964, 0.9566], ["O", 0.287, 0.3493, 0.8412], ["O", 0.3094, 0.1154, 0.8415], ["Si", 0.1221, 0.4473, 0.7342], ["O", 0.6616, 0.3661, 0.6551], ["O", 0.5664, 0.6456, 0.893], ["N", 0.1695, 0.9798, 0.702], ["O", 0.6443, 0.0053, 0.8629], ["N", 0.3478, 0.1916, 0.96], ["N", 0.2936, 0.8143, 0.7791], ["N", 0.6901, 0.1675, 0.7513], ["O", 0.1068, 0.2222, 0.8017], ["N", 0.0349, 0.3489, 0.8473], ["O", 0.798, 0.6008, 0.7182], ["O", 0.8164, 0.3784, 0.7104], ["Si", 0.0567, 0.0823, 0.7827], ["O", 0.4239, 0.4112, 0.7821], ["Si", 0.8338, 0.8313, 0.6643], ["Zr", 0.6188, 0.9287, 0.6762], ["O", 0.1667, 0.5201, 0.91], ["Si", 0.9573, 0.6916, 0.8771], ["Si", 0.1656, 0.8249, 0.7123], ["O", 0.3103, 0.6572, 0.9575], ["Zr", 0.0006, 0.1995, 0.6738], ["N", 0.637, 0.9672, 0.8049], ["Si", 0.6849, 0.3005, 0.7324], ["Si", 0.7185, 0.6898, 0.7219], ["Zr", 0.8054, 0.5962, 0.7717], ["Si", 0.5727, 0.0362, 0.8908], ["O", 0.9905, 0.4948, 0.6516], ["N", 0.8341, 0.683, 0.6551], ["N", 0.3118, 0.1433, 0.6532], ["Zr", 0.6989, 0.6911, 0.9272], ["O", 0.0527, 0.1054, 0.8527], ["O", 0.7808, 0.8185, 0.699], ["O", 0.5341, 0.7499, 0.8394], ["N", 0.7856, 0.6324, 0.8842], ["O", 0.5775, 0.4272, 0.8481], ["O", 0.3244, 0.8539, 0.7195], ["Zr", 0.9934, 0.3941, 0.888], ["Si", 0.1631, 0.5125, 0.9456], ["Si", 0.1625, 0.9946, 0.6642], ["O", 0.6914, 0.3974, 0.7612], ["O", 0.6358, 0.8913, 0.7462], ["Si", 0.7235, 0.9568, 0.9397], ["O", 0.7837, 0.0819, 0.6988], ["N", 0.7984, 0.8762, 0.8376], ["Zr", 0.0198, 0.1662, 0.9377], ["N", 0.989, 0.6372, 0.7926], ["O", 0.1623, 0.8638, 0.649], ["O", 0.6485, 0.2068, 0.886], ["O", 0.2982, 0.271, 0.7072], ["O", 0.4631, 0.7349, 0.6967], ["Si", 0.9365, 0.588, 0.9351], ["Zr", 0.2454, 0.9931, 0.8766], ["Si", 0.9759, 0.9437, 0.8412], ["O", 0.103, 0.5705, 0.7488], ["O", 0.7943, 0.3227, 0.8127], ["O", 0.0053, 0.3025, 0.7486], ["Si", 0.1165, 0.2619, 0.8372]]}, "definitions": "The barrier for holes is the channel's valence edge less the insulator's, and that for electrons is the insulator's conduction edge less the channel's. By our own rule, the glass's valence edge passes over one filled level for every 20 anions, which in oxides usually puts it 0.2 to 0.7 eV under the highest, and with nitrogen can put it further. Its conduction edge passes over up to as many empty levels that are spread over fewer than ten atoms.", "run_times": ["r²SCAN and HSE06 on the channel's crystal (4 atoms): 11 s on 16 vCPUs (Intel Xeon).", "melt, quench and vibrations of the glass with PET-MAD, 6 runs (115 atoms): 1,240 to 1,887 s each on 4 vCPUs (Intel Xeon).", "r²SCAN relaxation of the glass in the DFT code, 6 runs (115 atoms): 171 to 528 s each on 16 vCPUs (AMD EPYC, Intel Xeon).", "levels of the glass in the DFT code, once with HSE06 and twice with dielectric-dependent PBE0, 6 runs (115 atoms): 303 to 547 s each on 16 vCPUs (Intel Xeon).", "melt and quench of the insulator on the channel with PET-MAD, 10 runs (291 atoms): 692 to 2,267 s each on 16 vCPUs (AMD EPYC, Intel Xeon).", "r²SCAN relaxation of the stack in the DFT code, 10 runs (381 atoms): 394 to 771 s each on 16 vCPUs (AMD EPYC, Intel Xeon)."]}